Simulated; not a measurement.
{"property": "adsorption energy", "adsorbate": "AlMeCl2", "adsorbate_name": "dichloro(methyl)aluminium", "adsorbate_formula": "CH3AlCl2", "surface": "bare TiN(100)", "series": ["Adsorption of the methylaluminium chlorides on bare TiN(100), changing the number of Cl", "Adsorption of compounds of Al on bare TiN(100), changing the ligands", "Adsorption of AlMeCl2 on the metals, nitrides and oxides that meet in selective deposition, changing the surface"], "definition": "The energy of the slab with one adsorbate, less those of the relaxed clean slab and the free adsorbate, so that a negative one means binding. It has no zero-point, thermal or spin–orbit term.", "method": "Plane-wave PAW DFT, with a dipole correction and Gaussian smearing of 0.2 eV, extrapolated to none. r²SCAN+rVV10 relaxed the slabs at a cutoff of 570 eV with a shifted 2×2 mesh, and their energies are single points with a Γ-centred 3×3 mesh. rev-vdW-DF2 and vdW-DF2 each relaxed the lowest structure and its references again, with no search of its own (so a looser form may be lower in it) and with the slab scaled to its own lattice, at 510 eV (570 for vdW-DF2). The free adsorbate is in a box, at Γ with 0.01 eV of smearing. The DFT code's cutoffs are the middle of a smooth edge, and its single points have its search for lower electronic states. The slab's runs have no spin.", "slab": "The slab was cut from the bulk crystal, with 4 atomic layers. The lowest 2 are held at the bulk's places. Its cell has 52 Ti and 52 N, and one adsorbate on one side, which is 0.86 per nm².", "search": "The learned potential PET-MAD with D3 and another learned potential proposed poses from 240 starts and 48 further moves. DFT took a few steps in 8 trials, and went on to relax 4. The search was for the whole molecule, and didn't look for its reactions, whose products may lie much lower. Starts were put in contact, so a barrier may lie between the gas and a structure here.", "known_errors": "Against 5 measured energies of small molecules on RuO₂, IrO₂ and TiN, r²SCAN+rVV10 failed our check. It missed them by 0.47 eV on average (41% of their mean), mostly binding too strongly. The other methods' errors in the energies were 31% in rev-vdW-DF2, 17% in vdW-DF2 and 36% in RPBE. None of those adsorbates had Al or Cl. Against the RPA on its own structures, on Cu, Ru, Mo and TiN, r²SCAN+rVV10 bound molecules more strongly by 0.42 eV on average (44%, in 38 cases), and atoms and radicals by 0.45 eV (12%, in 17). rev-vdW-DF2 did so by 21% and 13%. In 70 random cases, two searches that were at least as thorough as this one differed by over 0.05 eV in five (by up to 1.2 eV, or about 50%), and in a sixth only one of them found a minimum with the molecule whole. So a lower structure is missed in a few per cent or more. In 25 cases, 1.3 to 2 times the area moved the energy by 0.02 eV on average (1%), and 0.19 at most. On ten metallic faces two more held layers moved CO's and O's energies by 0.06 eV on average (2%), and by 0.13 at most. ", "notes": ["The energies count from a single molecule, but its vapour can be largely dimers or larger clusters, from which it would bind less strongly."], "adsorption_energy_eV": {"r²SCAN+rVV10": -2.72, "rev-vdW-DF2": -2.36, "vdW-DF2": -1.99}, "agreement": "The 3 functionals agree on the sign. They span 0.73 eV, or 27% of r²SCAN+rVV10's value.", "log10_of_the_desorption_rate_per_s": {"about": "Only an estimate, which takes the binding energy for the barrier. Its prefactor of 1e16 per second is assumed, and could be off by two or three powers of ten. Each 0.1 eV of error in the energy is about another, and r²SCAN+rVV10 mostly binds too strongly, so the true rate is probably higher, and may lie outside the range. A reaction may come first.", "150 °C": {"r²SCAN+rVV10": -16, "range_over_the_functionals": [-16, -8]}, "300 °C": {"r²SCAN+rVV10": -8, "range_over_the_functionals": [-8, -1]}}, "in_r²SCAN+rVV10": {"geometry": {"about": "A bond here is a distance within 0.4 Å of the sum of two covalent radii, or 0.3 Å with H.", "binding": "Its Al is bonded to 1 N of the surface; 2 of its Cl are each bonded to 1 Ti of the surface.", "bonds_to_the_surface": {"adsorbate Al (which had bonds to 1 C and 2 Cl) to surface N (which had bonds to 5 Ti)": {"ang": [1.89], "bond_index_ICOBI": [0.65]}, "adsorbate Cl (which had bonds to 1 Al) to surface Ti (which had 5 N among its neighbours)": {"ang": [2.65, 2.65], "bond_index_ICOBI": [0.24, 0.24]}}, "height_of_its_lowest_Al_over_the_outermost_N_and_Ti_ang": 2.14, "its_most_changed_bonds_free_and_adsorbed_ang": {"Al–Cl": [[2.087, 2.201], [2.087, 2.2]], "Al–C": [[1.923, 1.95]], "C–H": [[1.09, 1.095], [1.092, 1.096], [1.093, 1.096]]}, "angles_free_and_adsorbed_deg": {"at its bonded Al": [[116.7, 121.2, 122.1], [101.6, 113.5, 114.1]]}, "largest_move_in_the_slab_but_for_H_ang": {"N": 0.18}, "shortest_distance_to_its_periodic_images_ang": 6.34}, "parts_of_the_energy_eV": {"straining_the_slab": 0.41, "straining_the_adsorbate": 0.88, "between_its_periodic_images_without_the_slab": -0.01, "joining_the_two_in_those_shapes": -4.0}, "rVV10's_term_within_the_whole_eV": -0.47, "bader_charges_e": {"net_on_the_adsorbate's_atoms": 0.0, "at_its_closest_bonds_before_and_after": {"adsorbate Al (which had bonds to 1 C and 2 Cl)": [2.39, 2.44], "surface N (which had bonds to 5 Ti)": [-1.78, -2.09], "adsorbate Cl (which had bonds to 1 Al)": [-0.83, -0.83], "surface Ti (which had 5 N among its neighbours)": [1.84, 1.85]}}, "dipole_of_the_free_adsorbate_debye": 2.0, "work_function_clean_and_covered_eV": [2.78, 3.46], "d_band_centre_of_the_clean_site_from_the_fermi_level_eV": {"Ti": 0.83}, "other_relaxed_structures": [{"binding": "Its Al is bonded to 1 N of the surface; 2 of its Cl are each bonded to 1 Ti of the surface; its C is bonded to 1 Ti of the surface.", "closest_bonds": ["adsorbate Al (which had bonds to 1 C and 2 Cl) to surface N (which had bonds to 5 Ti), 1.88 Å", "adsorbate Cl (which had bonds to 1 Al) to surface Ti (which had 5 N among its neighbours), 2.78 Å"], "energy_from_the_same_zero_eV": -2.64}], "structure": {"about": "In Å, from the slab's nearest atom, with z along the outward normal.", "cell_ang": [[10.77, 0.0, 0.0], [0.0, 10.77, 0.0], [0.0, 0.0, 27.0]], "adsorbate": ["Al -0.07 -0.12 1.89", "C 0.88 1.28 2.85", "H 0.50 2.29 2.64", "H 1.96 1.30 2.62", "H 0.78 1.11 3.92", "Cl -2.21 -0.25 2.38", "Cl 0.61 -2.15 2.38"], "nearest_atoms_of_the_slab": ["N 0.00 0.00 0.00", "Ti 0.43 -2.17 -0.26", "Ti -2.17 -0.42 -0.26", "N 1.66 2.49 -0.20", "Ti 2.14 0.42 -0.33", "Ti -0.42 2.14 -0.33", "N -2.50 1.67 -0.22", "N 2.50 -1.66 -0.22", "N 0.83 -4.17 -0.20", "N -4.17 -0.84 -0.20", "N -1.67 -2.51 -0.21", "N 4.14 0.83 -0.18", "N -0.83 4.14 -0.18", "Ti 3.72 2.91 -0.34", "Ti 1.25 4.57 -0.34", "Ti 2.92 -3.73 -0.34"]}}, "as_the_other_functionals_relaxed_it": {"rev-vdW-DF2": {"lattice_longer_by_percent": 0.1, "bond_from_its_Al_to_N_ang": 1.91}, "vdW-DF2": {"lattice_longer_by_percent": 2.5, "bond_from_its_Al_to_N_ang": 1.92}}, "orbital_levels_from_the_vacuum_eV": {"about": "An empty level within 1.2 eV of the vacuum is left out.", "r²SCAN+rVV10": {"free_adsorbate": {"highest_filled": -7.84, "lowest_empty": -1.33}}}, "runs_below": "They are those on the slab with its adsorbate, and any that ran out of memory. The references' had like inputs, and are left out with their warnings. The first steps were stopped after six on purpose, which the DFT code can call a failure.", "run_times": ["relaxations with a learned potential, and not DFT (111 atoms): 31 s on one shared H100.", "search for poses with the learned potential PET-MAD-S 1.6.0 and D3 (111 atoms): 692 s on 16 vCPUs (Intel Xeon).", "r²SCAN+rVV10 first steps from several poses in the DFT code, 2 runs (111 atoms): 760 to 846 s each on 8 vCPUs (AMD EPYC).", "r²SCAN+rVV10 relaxation, 2 runs (111 atoms): 164 to 530 s each on 8 vCPUs (AMD EPYC, Intel Xeon).", "r²SCAN+rVV10 single point, 3 runs (111 atoms): 247 to 411 s each on 16 vCPUs (AMD EPYC).", "run in the DFT code that needed more memory: 362 s on 8 vCPUs (AMD EPYC).", "rev-vdW-DF2 relaxation (111 atoms): 174 s on 8 vCPUs (AMD EPYC).", "rev-vdW-DF2 single point (111 atoms): 84 s on 16 vCPUs (AMD EPYC).", "vdW-DF2 relaxation (111 atoms): 263 s on 8 vCPUs (AMD EPYC).", "vdW-DF2 single point (111 atoms): 130 s on 16 vCPUs (AMD EPYC)."]}